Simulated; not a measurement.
{"series": "Loss of tmeda from MMe2(tmeda) as a neutral molecule, in the gas", "what_changes": "the central atom, M", "about": "These values are gathered from the members' own records, and the series may have further members that aren't given here. A pair of members is compared in the methods that have both. The methods disagree on it if two put it in opposite orders, each by more than any stated margin, and it's otherwise too close to tell if one is within that margin. Signs are counted likewise. A percentage is null where the mean size is within the margin. Agreement between methods doesn't show that they're right.", "quantities": [{"quantity": "the reaction's enthalpy at 298 K, in kJ/mol", "methods_and_checks": ["Single points, in Gaussian bases, on PBE0-D3(BJ) structures, with shared vibrational and spin–orbit terms. CCSD(T) is in a triple-zeta basis, with MP2's correction to quadruple zeta. A member may never have been made. The check that follows covers only the members that are marked as within it. On 25 measured binding enthalpies of neutral ligands (mostly CO on transition metals, and amines and ethers on group 13), ωB97M-V is off by a mean of 13 kJ/mol (12%), and misses the marks that were set beforehand."], "members": [{"member": "NiMe2(tmeda)", "note": "ωB97M-V's reaction energy is 78 kJ/mol below CCSD(T)'s 267 (both electronic), so the main value is unsure. The methods disagree on the spin of NiMe2: the singlet is lower in r²SCAN-D4 and ωB97M(2). Every value is for the triplet. CCSD(T) is unsure for NiMe2, whose T1 diagnostic is 0.046. Its own record has more doubts.", "ωB97M-V": 175.0, "PBE0-D3(BJ)": 164.5, "r²SCAN-D4": 202.6, "ωB97M(2)": 286.8, "CCSD(T)": 252.6}, {"member": "PdMe2(tmeda)", "ωB97M-V": 177.0, "PBE0-D3(BJ)": 167.2, "r²SCAN-D4": 175.2, "ωB97M(2)": 198.4, "CCSD(T)": 194.6}, {"member": "PtMe2(tmeda)", "ωB97M-V": 218.6, "PBE0-D3(BJ)": 204.2, "r²SCAN-D4": 202.2, "ωB97M(2)": 240.3, "CCSD(T)": 226.6}], "agreement": {"margin": 4.0, "all methods": {"on_each_member's_sign": {"agree": 3, "disagree": 0}, "on_each_pair's_order": {"agree": 1, "disagree": 1, "too_close_to_tell": 1}}, "PBE0-D3(BJ) against ωB97M-V": {"on_each_member's_sign": {"agree": 3, "disagree": 0}, "on_each_pair's_order": {"agree": 2, "disagree": 0, "too_close_to_tell": 1}, "mean_difference": -11.6, "mean_absolute_difference_as_percent_of_the_mean_size": 6.1, "mean_absolute_difference_in_changes_between_members_as_percent_of_their_mean_size": 10.6}, "r²SCAN-D4 against ωB97M-V": {"on_each_member's_sign": {"agree": 3, "disagree": 0}, "on_each_pair's_order": {"agree": 1, "disagree": 0, "too_close_to_tell": 2}, "mean_difference": 3.13, "mean_absolute_difference_as_percent_of_the_mean_size": 8.0, "mean_absolute_difference_in_changes_between_members_as_percent_of_their_mean_size": 100.9}, "ωB97M(2) against ωB97M-V": {"on_each_member's_sign": {"agree": 3, "disagree": 0}, "on_each_pair's_order": {"agree": 1, "disagree": 1, "too_close_to_tell": 1}, "mean_difference": 51.6, "mean_absolute_difference_as_percent_of_the_mean_size": 27.1, "mean_absolute_difference_in_changes_between_members_as_percent_of_their_mean_size": 207.3}, "CCSD(T) against ωB97M-V": {"on_each_member's_sign": {"agree": 3, "disagree": 0}, "on_each_pair's_order": {"agree": 1, "disagree": 1, "too_close_to_tell": 1}, "mean_difference": 34.4, "mean_absolute_difference_as_percent_of_the_mean_size": 18.1, "mean_absolute_difference_in_changes_between_members_as_percent_of_their_mean_size": 159.6}}}]}